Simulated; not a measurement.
{"material": "amorphous Sn₄₃Ga₃₆In₂₁ oxide", "nominal_atomic_percent": {"Ga": 13.26, "In": 7.73, "O": 63.17, "Sn": 15.84}, "how_its_cells_were_made": "The learned potential PET-MAD-S 1.6 cooled 6 melts of about 101 atoms (starting temperature 3400 to 3800 K) at 76 to 83 K/ps, with its pressure corrected to DFT's, to 45% of their starting temperature, and then to 300 K in a few ps. VASP, in r²SCAN+rVV10 without spin, then relaxed each glass's atoms and volume at 0 K. Springs kept the hot anions from pairing. So fast a quench leaves more disorder than a real glass has, and the composition may really crystallise or unmix.", "cell": "Number 5 of 6. One cell's values scatter about the glass's.", "atoms_in_the_cell": {"Ga": 14, "In": 8, "O": 65, "Sn": 16}, "structure": {"method": "A learned potential's quench, last relaxed in r²SCAN+rVV10 by our DFT code.", "cubic_cell_side_angstrom": 10.975, "positions_angstrom": {"Ga": [[7.44, 5.92, 7.23], [6.97, 7.96, 4.74], [1.93, 10.13, 3.99], [2.53, 1.29, 6.09], [5.95, 5.71, 10.05], [9.11, 7.64, 8.72], [7.55, 2.93, 3.61], [6.65, 1.11, 1.19], [7.04, 3.17, 8.46], [6.2, 7.48, 1.56], [10.14, 5.27, 3.38], [10.67, 1.9, 4.0], [5.26, 5.68, 4.44], [4.47, 9.89, 6.04]], "In": [[5.99, 8.57, 8.92], [10.18, 8.21, 3.16], [10.83, 10.55, 6.1], [3.99, 3.74, 8.0], [2.32, 4.91, 5.16], [4.42, 10.12, 2.41], [3.24, 8.36, 10.78], [7.76, 10.87, 7.5]], "O": [[1.2, 0.75, 4.85], [6.81, 2.83, 1.83], [8.33, 1.72, 8.24], [4.5, 8.26, 1.49], [10.34, 6.61, 4.61], [5.77, 10.5, 7.78], [6.19, 7.02, 3.34], [10.08, 9.7, 1.67], [0.19, 3.72, 3.35], [0.45, 1.29, 2.4], [8.49, 4.48, 3.01], [9.92, 8.14, 10.35], [10.62, 6.37, 8.66], [2.23, 2.61, 7.37], [2.56, 10.28, 6.64], [4.81, 9.77, 10.19], [0.4, 9.27, 4.44], [4.7, 7.01, 9.66], [6.68, 1.58, 4.67], [3.59, 5.69, 3.78], [2.53, 3.77, 1.6], [2.53, 8.12, 8.75], [10.14, 2.05, 5.77], [4.77, 8.24, 7.02], [8.79, 10.6, 5.82], [6.46, 10.76, 2.44], [8.86, 1.43, 3.44], [2.94, 2.9, 4.91], [10.16, 0.11, 10.43], [2.75, 5.31, 8.72], [5.94, 3.93, 4.25], [10.64, 2.87, 8.97], [8.13, 9.38, 8.91], [3.68, 9.67, 4.29], [6.27, 9.64, 5.21], [1.53, 9.65, 10.51], [6.55, 6.42, 5.71], [1.92, 6.82, 6.18], [3.08, 3.01, 9.95], [0.28, 4.75, 6.29], [4.32, 1.58, 2.57], [7.3, 6.85, 8.89], [4.1, 5.19, 6.45], [9.62, 2.83, 0.88], [10.43, 6.47, 1.95], [9.08, 5.42, 10.67], [7.74, 0.47, 10.87], [1.85, 6.79, 0.24], [6.68, 5.82, 0.78], [8.29, 8.87, 3.76], [8.22, 4.19, 7.26], [8.89, 7.16, 6.87], [7.57, 3.19, 10.24], [5.14, 1.36, 0.1], [1.25, 1.6, 0.08], [5.43, 2.2, 8.26], [4.59, 4.64, 0.16], [2.89, 0.43, 9.01], [5.97, 4.74, 8.45], [4.33, 0.89, 5.79], [0.02, 8.82, 7.36], [2.25, 10.2, 2.14], [0.69, 4.48, 10.91], [7.2, 8.58, 0.52], [0.46, 0.45, 8.0]], "Sn": [[10.08, 3.42, 7.14], [8.77, 9.64, 0.04], [3.44, 6.84, 7.55], [10.79, 6.35, 10.83], [0.69, 10.79, 0.94], [10.93, 6.81, 6.64], [4.81, 0.54, 9.24], [2.63, 5.02, 10.7], [4.77, 2.29, 4.42], [1.58, 9.78, 8.42], [7.66, 10.82, 4.14], [9.17, 1.84, 10.14], [0.62, 3.05, 1.41], [4.13, 2.83, 0.95], [8.09, 4.32, 0.94], [1.51, 1.91, 9.1]]}}, "density": {"method": "The volume that VASP's r²SCAN+rVV10 gave after the learned potential's quench.", "known_error": "It was 4% from the measured density (root mean square) in 45 oxide glasses and dense films.", "g_per_cm3": 6.07}, "thermal_conductivity": {"method": "Calculated by the harmonic theory of Allen and Feldman, in r²SCAN+rVV10 without spin, by our plane-wave PAW DFT code. That relaxed the cell's atoms again at its volume, to 0.003 eV/Å, and found its force constants by perturbation theory, at 500 eV and Γ. They were interpolated to 4×4×4 wavevectors, with the long-ranged forces of the Born charges. A mode's diffusivity sums its couplings to the others by the heat flux, and we gave that sum's delta function a Gaussian's standard deviation of 1 meV, which is four spacings of the lower half of the modes. The modes have Bose–Einstein statistics, and the structure is frozen at every temperature. Anharmonicity, the long free paths of sound waves, any electrons' heat and a film's interfaces are left out.", "known_error": "It usually reads low, and it failed its check on films. For about 55 bulk oxide glasses at room temperature, it gave a median 0.8 of the measured value, and 0.65 to 1.1 for eight in ten. About a quarter of those were measured as diffusivities, which we multiplied by our own heat capacities. For 19 oxide and nitride films the median was 0.8 too, but that range was 0.5 to 1.6, and it predicted the changes between one laboratory's films no better than assuming none. In–Zn and In–Ga–Zn oxides read 0.45 to 0.75, and no oxide of Hf or Zr could be checked. Other temperatures are nearly unchecked, and the cold values can be much lower still, as Si₃N₄'s was at 100 K.", "at_300_k_w_per_m_k": 0.776, "along_x_y_and_z_at_300_k_w_per_m_k": [0.768, 0.855, 0.705], "by_temperature_w_per_m_k": {"100 K": 0.419, "150 K": 0.559, "200 K": 0.657, "250 K": 0.727, "300 K": 0.776, "400 K": 0.837, "500 K": 0.871, "600 K": 0.891}}, "dielectric_response": {"method": "Perturbation theory in r²SCAN+rVV10 by our DFT code, on a shifted 2×2×2 mesh, with the ions' part from the harmonic modes at Γ. One soft mode can dominate that part in a cell.", "known_error": "These weren't themselves checked against measurements. In 356 oxide cells both constants were a median 2% above those of a method in VASP, whose static constant erred by about 25% against measured oxides. That one was 1.6 to 1.8 times too high for five of nine films with much La or Zr, and only 0.4 to 0.6 of the four highest measured constants, those of Nb₂O₅, SrTa₂O₆, LaLuO₃ and a bismuth borate.", "electronic_dielectric_constant": 4.04, "static_dielectric_constant": 12.8, "mean_born_charges_e": {"Ga": 3.03, "In": 3.25, "O": -2.04, "Sn": 3.99}}, "run_times": ["r²SCAN+rVV10 relaxation, perturbation theory with a field and Allen–Feldman sums in our DFT code (103 atoms): 719 s on 16 vCPUs (AMD EPYC)."]}